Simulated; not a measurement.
{"formula": "Sr2Au7Ga12", "space_group": "P-3", "property": "relaxed structure and formation energy", "method": {"name": "r²SCAN", "program": "our DFT code", "known_error": "On alloys and other crystals with few anions or none in our tests, it missed measured formation enthalpies by 0.05 eV per atom and volumes by 1.5% on average. Its competing phases and elements may have used any of our builds. Put on one zero, their energies agreed within 0.13 meV per atom in nine of ten, but about one magnetic run in fifty ended in another state."}, "notes": ["The values with spin–orbit coupling rest on a further run, with no atom moved. All the others leave it out. In our tests on six compounds, our DFT code and VASP differed by 0.01 eV per atom on average in the coupling's effect on the formation energy.", "The hull is built from a list of measured and predicted phases of these elements, in the same method. Most of those were relaxed by a learned potential and then loosely by DFT, which in a few left the potential's cell as it was.", "In our tests the cohesive energies of 22 transition metals missed by 0.4 eV per atom on average, and a compound carries its elements' errors in proportion.", "The states at the Fermi level are averaged over about 0.1 eV.", "A label such as Au1 counts that element's sites, in the structure's order.", "The formation energy is relative to fcc Sr (ferromagnetic in r²SCAN, unlike the real metal; the moments lower that metal by about 8 meV per Sr atom), fcc Au and α-Ga.", "Our list of phases has no other structure of this formula, so none was compared."], "values": {"formation_energy_eV_per_atom": -0.37, "energy_above_hull_meV_per_atom": 45, "cohesive_energy_eV_per_atom": 3.3, "band_gap_eV": 0.0, "states_at_fermi_level_per_eV_per_atom": 0.33, "unenhanced_sommerfeld_coefficient_mJ_per_K2_per_mol_of_atoms": 0.79, "density_g_per_cm3": 9.67, "volume_Å3_per_atom": 19.55, "magnetic_order": "none", "formation_energy_with_spin_orbit_eV_per_atom": -0.39, "band_gap_with_spin_orbit_eV": 0.0, "states_at_fermi_level_with_spin_orbit_per_eV_per_atom": 0.33, "dimensions_of_bonding": 3, "is_polar": false, "nearest_neighbours_Å": {"Au–Ga": 2.6, "Sr–Au": 3.32}, "neighbours": {"Sr": "6 Au (3 at 3.32 and 3 at 3.40 Å) and 12 Ga at 3.36 to 3.73 Å", "Au1": "6 Ga at 2.61 Å", "Au2": "7 Ga at 2.60 to 2.78 Å and 2 Sr at 3.32 and 3.40 Å", "Ga1": "4 Au at 2.60 to 2.73 Å, 5 Ga at 2.83 to 3.25 Å and 3 Sr (1 at 3.36, 1 at 3.50 and 1 at 3.73 Å)", "Ga2": "4 Au at 2.61 to 2.78 Å, 7 Ga at 2.83 to 3.29 Å and 1 Sr at 3.66 Å"}, "lowest_mixture_of_other_formulas": [{"formula": "AuGa2", "space_group": "Fm-3m", "share_of_atoms": 0.524, "formation_energy_eV_per_atom": -0.225, "structure_is_from": "the Materials Project"}, {"formula": "SrAu2Ga2", "space_group": "P4/nmm", "share_of_atoms": 0.318, "formation_energy_eV_per_atom": -0.64, "structure_is_from": "the Materials Project"}, {"formula": "SrAuGa3", "space_group": "Cmcm", "share_of_atoms": 0.159, "formation_energy_eV_per_atom": -0.593, "structure_is_by_analogy": true}], "energy_above_that_mixture_meV_per_atom": 45}, "structure": {"cell": {"a": 10.496, "c": 4.304}, "sites": [["Sr", "2d", "1/3", "2/3", 0.2388], ["Au", "1a", 0, 0, 0], ["Au", "6g", 0.106, 0.4055, 0.7244], ["Ga", "6g", 0.0617, 0.6279, 0.7637], ["Ga", "6g", 0.1264, 0.8626, 0.2386]], "relaxed_in": "r²SCAN", "before_relaxation": {"source": "a calculated one from the Alexandria database", "space_group": "P-3", "cell": {"a": 10.67, "c": 4.335}, "sites": [["Sr", "2d", "1/3", "2/3", 0.242], ["Au", "1a", 0, 0, 0], ["Au", "6g", 0.1126, 0.408, 0.7393], ["Ga", "6g", 0.0571, 0.6236, 0.7558], ["Ga", "6g", 0.1218, 0.862, 0.2526]]}}, "notes_on_the_results": {"notes": ["DFT reaches this structure both by itself and after a learned potential has taken the relaxation's first steps. No distortion of lower symmetry was looked for, except any that an order of spins or orbitals brings, so the crystal may be unstable against one.", "No lower state came from starting with parallel spins."]}, "run_times": {"relaxation_and_ground_state": ["The learned potential PET-MAD, first guess at the structure, which DFT may not use (21 atoms): 19 s on 4 vCPUs (AMD EPYC).", "Our DFT code, r²SCAN single point, 3 runs (21 atoms): from 35 s to 48 s (both of those: 24 k-points, spin-polarised) on 4 vCPUs (Intel Xeon), summing to 2.1 min.", "Our DFT code, r²SCAN single point, 3 runs (21 atoms): from 12 s (81 k-points, spin-polarised, light settings) to 26 s (300 k-points) on 16 vCPUs (Intel Xeon), summing to 55 s.", "Our DFT code, r²SCAN relaxation, 2 runs (21 atoms): 17 s (45 k-points, 5 steps) and 21 s (84 k-points, 6 steps) on 16 vCPUs (Intel Xeon).", "Our DFT code, r²SCAN single point with band energies (21 atoms, 144 k-points, bands at 116 k-points): 45 s on 16 vCPUs (Intel Xeon).", "Our DFT code, r²SCAN single point with density of states (21 atoms, 45 k-points, 360-point k-mesh for the density of states): 23 s on 16 vCPUs (Intel Xeon).", "Our DFT code, r²SCAN+SOC single point with density of states (21 atoms, 45 k-points, 360-point k-mesh for the density of states): 1.7 min on 16 vCPUs (Intel Xeon).", "Together these used 80 vCPU-minutes."]}}